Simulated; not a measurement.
{"formula": "Cu2SiTe2Se", "space_group": "Cmc2_1", "property": "piezoelectric response", "method": {"name": "r²SCAN, from the Berry phases and stresses of strained cells, the Born charges and the vibrations at Γ, at 0 K", "program": "dft", "known_error": "In our tests of r²SCAN on three crystals like wurtzite, d₃₃ was 2 to 20% from the measured one, and a soft crystal's coefficients, or those whose electrons' and atoms' parts largely cancel, can be much further off."}, "notes": ["The coefficients are the independent ones of one domain, in Voigt's notation, with x along a and y in the plane of a and b. e is for a held strain, and d for a free crystal. Both change sign in the inverted crystal.", "The values leave out spin–orbit coupling.", "The remaining notes are on the crystal's structure and ground state.", "r²SCAN puts Cu's and Ag's filled d levels too high, so such a compound's gap is typically 0.6 to 1.1 eV too narrow, and can close."], "values": {"largest_longitudinal_e_C_per_m2": 0.51, "largest_longitudinal_d_pC_per_N": 4.8, "largest_shear_d_pC_per_N": 8.5, "size_of_hydrostatic_d_pC_per_N": 2.7, "largest_longitudinal_g_mV_m_per_N": 30.9, "largest_thickness_coupling_k2_percent": 1.4, "largest_shear_thickness_coupling_k2_percent": 1.2, "largest_clamped_film_e31f_C_per_m2": 0.34, "largest_harvesting_figure_GPa": 0.96, "e_C_per_m2": {"e15": 0.06, "e24": 0.17, "e31": 0.06, "e32": -0.06, "e33": -0.51}, "d_pC_per_N": {"d15": 2.4, "d24": 8.5, "d31": 2.2, "d32": -0.1, "d33": -4.8}, "elastic_constants_GPa": {"C11": 105, "C12": 46.3, "C13": 33.5, "C22": 103, "C23": 32.3, "C33": 122, "C44": 20.0, "C55": 25.0, "C66": 29.8}}, "structure": {"cell": {"a": 12.328, "b": 7.022, "c": 6.695}, "sites": [["Cu", "8b", 0.1559, 0.1746, 0], ["Si", "4a", 0, 0.3454, 0.4967], ["Te", "8b", 0.1651, 0.1727, 0.3803], ["Se", "4a", 0, 0.34, 0.8654]], "relaxed_in": "r²SCAN", "starting_structure": "a calculated one from the Alexandria database"}, "ground_state": {"method": "r²SCAN", "program": "dft", "energy_above_hull_meV_per_atom": 65, "magnetic_order": "none"}, "notes_on_the_results": {"notes": ["The longitudinal e is largest in size along c, at −0.51 C/m². Of that, −0.85 comes from the electrons with the atoms held, and +0.34 from the atoms' shifts.", "A plate's most nearly longitudinal thickness vibration has a coupling k² of up to 1.4%, with the plate's normal along c. Along it, the static permittivity with the cell held is 17.1, and the stiffness against stretching is 122 GPa. A shear thickness vibration's k² is up to 1.2%, with the normal along b. Its motion is along (x, y, z) = (0.00, 0.00, 1.00), with an e of 0.17 C/m² in size and a stiffness at zero field of 20.0 GPa. The static permittivity along that normal is 13.2.", "In a film that its substrate holds in the plane, the transverse coefficient e₃₁,f, which is the charge on its faces for a stretch in the plane, is up to 0.34 C/m² in size, with the film's normal along (x, y, z) = (0.00, 0.90, 0.43). With that normal, e₃₁,f is −0.34 C/m² for a stretch along (x, y, z) = (0.00, −0.43, 0.90), against 0.00 for one across that. Of the −0.34, −0.72 comes from the electrons with the atoms held, and +0.38 from the atoms' shifts. The harvesting figure e₃₁,f²/ε is up to 0.96 GPa, with the normal along (x, y, z) = (0.00, 0.91, 0.42), where the film's relative permittivity is 13.9.", "In size, the largest longitudinal d is 4.8 pC/N, along c. The largest voltage coefficient g of a plate with electrodes on its faces, which is d over the free crystal's permittivity, both along its normal, is 30.9 mV m/N, along c. The largest shear coefficient of any cut is 8.5 pC/N in size, with the field along b, and the shear in a plane that contains the field. The hydrostatic coefficient, which is the polarisation that an equal pressure on all sides gives, is 2.7 pC/N in size. For a field along the polar axis, in whichever sense gives the larger result, the least of the three principal strain coefficients is −2.2 pC/N."]}, "run_times": {"this_property": ["r²SCAN DFPT Γ-point phonons, permittivity and Born charges with their ground state (12 atoms, 128 k-points, further k-points of its own for the field's response): 2.9 min on 16 vCPUs (AMD EPYC).", "r²SCAN single point with Berry-phase polarisation, 7 runs (12 atoms, 7×7×7 k-mesh): 23 to 43 s each on 16 vCPUs (AMD EPYC), summing to 3.6 min.", "Together these used 1.7 vCPU-hours."]}}